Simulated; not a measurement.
{"formula": "SrCuAs", "space_group": "P-6m2", "property": "band gap", "method": {"name": "HSE06, without phonons or spin–orbit coupling", "program": "dft", "known_error": "In our tests HSE06 closed several narrow gaps, of up to 0.3 eV, and an optical one of 0.75 eV. A zero can also be false where the real crystal has a lower symmetry."}, "caution": "The crystal's structure or ground state is in some doubt; see the notes after the results.", "values": {"band_gap_eV": 0.0}, "structure": {"cell": {"a": 4.209, "c": 4.388}, "sites": [["Sr", "1a", 0, 0, 0], ["Cu", "1d", "1/3", "2/3", 0.5], ["As", "1f", "2/3", "1/3", 0.5]], "relaxed_in": "r²SCAN", "starting_structure": "a calculated one from the Alexandria database"}, "ground_state": {"method": "r²SCAN", "program": "dft", "energy_above_hull_meV_per_atom": 27, "band_gap_eV": 0.0, "magnetic_order": "none"}, "notes_on_the_results": {"notes": ["The valence and conduction bands overlap, by at least 0.14 eV.", "The remaining notes are on the crystal's structure and ground state.", "The crystal lies 27 meV per atom above another structure of this formula, one from the Materials Project in space group P6_3/mmc."]}, "run_times": {"this_property": ["HSE06 single point with band energies (3 atoms, 294 k-points, bands at 2 k-points): 25 s on 16 vCPUs (Intel Xeon)."]}}